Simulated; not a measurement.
{"formula": "RbMnCl3", "space_group": "Pm-3m", "property": "surface energy and band edges", "of": {"face": "(2 1 0)", "termination": "half a plane of RbCl, with MnCl2 at 1.13 Å beneath it as cut"}, "method": {"name": "r²SCAN+U (U = 1.7 eV on Mn) on a slab, with HSE06 for the band edges that are marked so", "program": "dft", "known_error": "Magnets with a gap are untested, and on ten faces of other crystals ionisation energies were on average 0.8 eV too low in r²SCAN and 0.4 eV off in HSE06, and up to 1.7 and 1.1 too low. No slab in those tests had a U."}, "notes": ["The slab was started in the crystal's magnetic order, and no other was tried at the face.", "The band edges are the crystal's own, and leave out the face's states in the gap.", "The moments are sizes, for each element's outermost atoms, however deep those lie. Each is within a sphere whose radius is about 0.4 of its atom's shortest bond, so a change in that bond at the face changes the value by that alone.", "The cut leaves half of one plane on each side, and a face that ends in a whole plane can have very different values.", "The cut breaks 17.4 Rb–Cl (3.59 Å) and 5.2 Mn–Cl (2.54 Å) bonds per nm², for the two new faces together.", "With a U, the d or f electrons at a face may have several states, and no other was sought.", "The slab is bare and stoichiometric. A learned potential (PET-OMat) chose its cut and starting positions, from which r²SCAN+U relaxed it, with its middle held. A reconstruction may have been missed.", "The remaining notes are on the crystal's structure and ground state.", "In our tests on five chlorides and bromides, the gap in r²SCAN with a U was up to 1.5 eV too narrow.", "r²SCAN+U can choose the wrong magnetic order, or give one to a crystal that really has none."], "caution": "Some of these results are doubtful; see the notes after them.", "structure": {"cell": {"a": 5.071}, "sites": [["Rb", "1a", 0, 0, 0], ["Mn", "1b", 0.5, 0.5, 0.5], ["Cl", "3c", 0, 0.5, 0.5]], "relaxed_in": "r²SCAN+U (U = 1.7 eV on Mn)", "starting_structure": "a calculated one from the Materials Cloud three-dimensional crystals database, as copied in the data set Massive Atomic Diversity", "slab": {"atoms": 80, "thickness_A": 18.1, "surface_cell": {"a": 10.14, "b": 12.42, "gamma": 114.1}}}, "values": {"surface_energy_J_per_m2": 0.28, "ionisation_energy_eV": 7.16, "electron_affinity_eV": 2.48, "ionisation_energy_hse06_eV": 7.69, "electron_affinity_hse06_eV": 2.33, "gap_at_face_eV": 4.29, "filled_surface_states_above_valence_top_eV": 0.39, "tensile_surface_stress_averaged_over_directions_N_per_m": -0.1, "outer_atoms_move_out_from_slab_middle_A": {"Cl": 0.04, "Rb": -0.3}, "moment_within_spheres_of_topmost_atoms_μB": {"Mn": 4.25}, "their_moment_within_spheres_in_the_crystal_μB": {"Mn": 4.47}}, "ground_state": {"method": "r²SCAN+U", "program": "dft", "energy_above_hull_meV_per_atom": 0, "magnetic_order": "antiferromagnetic"}, "notes_on_the_results": {"notes": ["Relaxing moves Cl atoms by up to 1.8 Å, so the values are of a face that has rearranged, and may no longer end as it was cut."]}, "run_times": {"this_property": ["The learned potential PET-OMat, first guess at the structure, which DFT may not use (10 atoms): 13 s on 4 vCPUs (AMD EPYC).", "The learned potential PET-OMat, screening and relaxations of candidate slabs, 3 runs (at most 96 atoms): from 62 s (1 face) to 3.1 min (7 faces) on 16 vCPUs, summing to 6.0 min.", "r²SCAN+U relaxation in a fixed cell, 8 runs (spin-polarised, cell with vacuum): from 14 s (30 atoms, 9 k-points, 4 steps) to 3.6 min (80 atoms, 4 k-points, 8 steps) on 16 vCPUs, summing to 6.9 min.", "r²SCAN+U single point, 10 runs (spin-polarised, cell with vacuum): from 8 s (30 atoms, 9 k-points) to 82 s (50 atoms, 6 k-points) on 16 vCPUs, summing to 5.2 min.", "r²SCAN+U single point, 6 runs (spin-polarised): from 11 s (10 atoms, 72 k-points) to 59 s (30 atoms, 4 k-points, cell with vacuum) on 4 vCPUs (Intel Xeon), summing to 3.1 min.", "r²SCAN+U single point with band energies, 4 runs (spin-polarised, cell with vacuum): from 41 s (40 atoms, 9 k-points, bands at 10 k-points) to 2.5 min (80 atoms, 6 k-points, bands at 17 k-points) on 16 vCPUs, summing to 6.3 min.", "r²SCAN+U single point with band energies (10 atoms, 3×3×3 k-mesh, bands at 1 k-point, spin-polarised): 6 s on 4 vCPUs (Intel Xeon).", "HSE06 single point with band energies (10 atoms, 3×3×3 k-mesh, bands at 2 k-points, spin-polarised): 9 s on 16 vCPUs (AMD EPYC).", "HSE06 single point, 4 runs (spin-polarised, cell with vacuum): from 38 s (30 atoms, 4 k-points) to 98 s (50 atoms, 2 k-points) on 16 vCPUs (AMD EPYC), summing to 4.4 min.", "Together these used 7.9 vCPU-hours.", "These runs were for 4 cuts of its faces together."]}}